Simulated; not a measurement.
{"formula": "Pb3O4", "space_group": "P4_2/mbc", "property": "relaxed structure and ground state", "method": {"name": "SCAN", "program": "VASP 6.6.1", "in_general": "The crystal is relaxed with density functional theory in VASP, a plane-wave PAW code, using SCAN, a meta-GGA functional, with spin. DFT starts from a learned potential's guess (PET-MAD or PET-OMat) where that lies near the starting structure, and from the starting structure too where the guess goes far. A few collinear magnetic orders are tried wherever a moment survives, and the relaxation keeps the starting symmetry unless such an order lowers it. All this is at 0 K, for perfectly ordered crystals, without zero-point energy, spin–orbit coupling, a Hubbard U or long-range dispersion forces. VASP gives the energies, forces and stresses, and our own optimiser moves the atoms and the cell, with the stress corrected for the finite cutoff.", "caveats": ["Spin–orbit coupling, which is left out, may narrow or close this gap. In our tests on 186 insulators with lead, pooled over methods from PBE and r²SCAN to hybrids and G₀W₀, it took 0.3 eV off the gap in the median, and up to 1.4."]}, "structure": {"cell": {"a": 8.852, "c": 6.645}, "sites": [["Pb", "4d", 0, 0.5, 0.25], ["Pb", "8h", 0.1432, 0.1622, 0], ["O", "8g", 0.3279, 0.8279, 0.25], ["O", "8h", 0.0944, 0.6344, 0]], "relaxed_in": "SCAN", "starting_structure": "a measured one from the Crystallography Open Database", "before_relaxation": {"space_group": "P4_2/mbc", "cell": {"a": 8.811, "c": 6.563}, "sites": [["Pb", "4d", 0, 0.5, 0.25], ["Pb", "8h", 0.14, 0.163, 0], ["O", "8g", 0.329, 0.829, 0.25], ["O", "8h", 0.096, 0.637, 0]]}}, "values": {"volume_Å3_per_atom": 18.59, "density_g_per_cm3": 8.75, "formation_energy_eV_per_atom": -1.041, "band_gap_eV": 1.39, "least_direct_gap_eV": 1.47, "magnetic_order": "none"}, "measured": ["Measured at 293 K: a = 8.811 Å and c = 6.563 Å (Gavarri and Weigel, Journal of Solid State Chemistry, 1975; COD 9012124). The relaxed volume is 2.2% larger. In the measured cell, the relaxed fractional coordinates put every atom within 0.03 Å of its measured place."], "notes_on_the_results": {"notes": ["Relaxed Pb₃O₄: space group P4_2/mbc, 28 atoms in the primitive cell, 18.59 Å³ per atom, 8.75 g/cm³", "Neighbours: Pb1 has 6 O (2 at 2.15 and 4 at 2.21 Å) [PbO₆ octahedron, angles 82 to 99°]. Pb2 has 4 O (2 at 2.23, 1 at 2.34 and 1 at 2.77 Å) [PbO₄, all to one side, with angles of 70, 87, 96 and 145°]. O1 has 3 Pb (1 at 2.15 and 2 at 2.23 Å). O2 has 4 Pb (2 at 2.21, 1 at 2.34 and 1 at 2.77 Å). The shortest Pb–Pb distance is 3.32 Å.", "Formation energy: −1.041 eV per atom, from fcc Pb (space group Fm-3m) and O₂ molecules.", "Magnetism: no moments survive from a start with parallel spins.", "Band gap (SCAN): 1.39 eV, indirect, from M to Γ. The least direct gap is 1.47 eV, at Γ. Spin–orbit coupling, which is left out, may narrow or close this gap. In our tests on 186 insulators with lead, pooled over methods from PBE and r²SCAN to hybrids and G₀W₀, it took 0.3 eV off the gap in the median, and up to 1.4."]}, "run_times": {"this_calculation": ["VASP, SCAN single point (28 atoms, 8 k-points, spin-polarised, light settings): 18 min on 4 vCPUs (AMD EPYC).", "VASP, SCAN single point (28 atoms, 54 k-points): 4.3 min on 16 vCPUs (AMD EPYC).", "The learned potential PET-OMat, finite-difference Hessian to precondition DFT's relaxation (28 atoms): 14 s on 4 vCPUs (Intel Xeon).", "VASP, SCAN relaxation (28 atoms, 8 k-points, 6 steps): 9.7 min on 16 vCPUs (Intel Xeon).", "VASP, SCAN single point with band energies (28 atoms, 16 k-points, bands at 81 k-points): 20 min on 16 vCPUs (AMD EPYC).", "Together these used 10 vCPU-hours."]}}